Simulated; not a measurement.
{"formula": "HgTiTeO6", "space_group": "P-31c", "property": "relaxed structure and formation energy", "method": {"name": "r²SCAN", "program": "our DFT code", "known_error": "On oxides and halides in our tests, it missed measured formation enthalpies by 0.07 eV per atom and volumes by 1% on average. Its competing phases and elements may have used any of our builds. Put on one zero, their energies agreed within 0.13 meV per atom in nine of ten, but about one magnetic run in fifty ended in another state."}, "notes": ["A learned potential took the relaxation's first steps, and DFT finished it. No distortion of lower symmetry was looked for, except any that an order of spins or orbitals brings, so the crystal may be unstable against one.", "The values with spin–orbit coupling rest on a further run, with no atom moved. All the others leave it out. In our tests on six compounds, our DFT code and VASP differed by 0.01 eV per atom on average in the coupling's effect on the formation energy.", "The hull is built from a list of measured and predicted phases of these elements, in the same method. Most of those were relaxed by a learned potential and then loosely by DFT, which in a few left the potential's cell as it was.", "In our tests the cohesive energies of 22 transition metals missed by 0.4 eV per atom on average, and a compound carries its elements' errors in proportion.", "Our list of phases has no other structure of this formula, so none was compared.", "The gap in r²SCAN is typically 20 to 30% too narrow, by our tests."], "structure": {"cell": {"a": 5.197, "c": 9.795}, "sites": [["Hg", "2b", 0, 0, 0], ["Ti", "2c", "1/3", "2/3", 0.25], ["Te", "2d", "2/3", "1/3", 0.25], ["O", "12i", 0.0056, 0.3778, 0.6419]], "relaxed_in": "r²SCAN", "before_relaxation": {"source": "a calculated one from the Alexandria database", "space_group": "P-31c", "cell": {"a": 5.26, "c": 9.991}, "sites": [["Hg", "2b", 0, 0, 0], ["Ti", "2c", "1/3", "2/3", 0.25], ["Te", "2d", "2/3", "1/3", 0.25], ["O", "12i", 0.0041, 0.3776, 0.6427]]}}, "values": {"formation_energy_eV_per_atom": -1.656, "energy_above_hull_meV_per_atom": 3, "cohesive_energy_eV_per_atom": 4.37, "band_gap_eV": 1.92, "gap_is_direct": false, "least_direct_gap_eV": 2.22, "density_g_per_cm3": 6.84, "volume_Å3_per_atom": 12.73, "magnetic_order": "none", "formation_energy_with_spin_orbit_eV_per_atom": -1.642, "band_gap_with_spin_orbit_eV": 1.87, "least_direct_gap_with_spin_orbit_eV": 2.14, "dimensions_of_bonding": 3, "is_polar": false, "nearest_neighbours_Å": {"Te–O": 1.93, "Ti–O": 1.97, "Hg–O": 2.39}, "neighbours": {"Hg": "6 O at 2.39 Å [HgO₆ octahedron]", "Ti": "6 O at 1.97 Å [TiO₆ octahedron, angles 78 to 95°]", "Te": "6 O at 1.93 Å [TeO₆ octahedron, angles 80 to 95°]", "O": "1 Te at 1.93 Å, 1 Ti at 1.97 Å (Te–O–Ti 101°) and 1 Hg at 2.39 Å"}, "shortest_distances_of_other_pairs_Å": {"Hg–Ti": 3.87}, "lowest_mixture_of_other_formulas": [{"formula": "HgTeO4", "space_group": "P2_1/c", "share_of_atoms": 0.667, "formation_energy_eV_per_atom": -0.825, "structure_is_by_analogy": true}, {"formula": "TiO2", "space_group": "I4_1/amd", "share_of_atoms": 0.333, "formation_energy_eV_per_atom": -3.326, "structure_is_from": "the Materials Project"}], "energy_above_that_mixture_meV_per_atom": 3}, "notes_on_the_results": {"notes": ["Through its 6 O, Hg shares corners with 6 Ti and 6 Te. Through its 6 O, Ti shares edges with 3 Te, and corners with 6 Hg. Through its 6 O, Te shares edges with 3 Ti, and corners with 6 Hg.", "The formation energy is relative to solid Hg, ω-Ti (lower in r²SCAN than its usual form), trigonal Te and O₂ molecules.", "The TiO₂ in the mixture lies 14 meV per atom below its usual form, which is in space group P4_2/mnm (COD 9001681).", "The relaxed crystal is itself among the listed phases, one from Alexandria.", "No moments survive from a start with parallel spins.", "The band gap is indirect, from M to Γ. The least direct gap lies at Γ."]}, "run_times": {"relaxation_and_ground_state": ["The learned potential PET-MAD, first guess at the structure, which DFT may not use (18 atoms): 11 s on 4 vCPUs (AMD EPYC).", "Our DFT code, r²SCAN single point, 3 runs (18 atoms): from 7 s (32 k-points) to 19 s (48 k-points, spin-polarised) on 4 vCPUs, summing to 41 s.", "Our DFT code, r²SCAN relaxation (18 atoms, 48 k-points, 6 steps): 15 s on 4 vCPUs (Intel Xeon).", "Our DFT code, r²SCAN single point with band energies (18 atoms, 48 k-points, bands at 52 k-points): 11 s on 16 vCPUs (Intel Xeon).", "Our DFT code, r²SCAN single point with band energies (18 atoms, 48 k-points, bands at 9 k-points): 15 s on 4 vCPUs (Intel Xeon).", "Our DFT code, r²SCAN+SOC single point with band energies (18 atoms, 32 k-points, bands at 10 k-points): 8 s on 16 vCPUs (AMD EPYC).", "Together these used 11 vCPU-minutes."]}}